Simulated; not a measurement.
{"formula": "CsK4Pd3F12", "space_group": "Im-3", "property": "relaxed structure and formation energy", "method": {"name": "r²SCAN", "program": "dft", "known_error": "On oxides and halides in our tests, it missed measured formation enthalpies by 0.07 eV per atom and volumes by 1% on average. Its competing phases and elements may have used any of our builds. Put on one zero, their energies agreed within 0.13 meV per atom in nine of ten, but about one magnetic run in fifty ended in another state."}, "notes": ["A learned potential took the relaxation's first steps, and DFT finished it. No distortion of lower symmetry was looked for, except any that an order of spins or orbitals brings, so the crystal may be unstable against one.", "The hull is built from a list of measured and predicted phases of these elements, in the same method. Most of those were relaxed by a learned potential and then loosely by DFT, which in a few left the potential's cell as it was.", "In our tests the cohesive energies of 22 transition metals missed by 0.4 eV per atom on average, and a compound carries its elements' errors in proportion.", "The states at the Fermi level are averaged over about 0.1 eV.", "The formation energy is relative to bcc Cs, bcc K, fcc Pd (ferromagnetic in r²SCAN, unlike the real metal; the moments lower that metal by about 10 meV per Pd atom) and F₂ molecules.", "Our list of phases has no other structure of this formula, so none was compared.", "Without a U, r²SCAN can turn an insulating oxide or halide with moments into a metal.", "r²SCAN can give a metal moments that are too large, or that the real one lacks, and can choose the wrong order."], "caution": "Some of these results are doubtful; see the notes after them.", "values": {"formation_energy_eV_per_atom": -2.242, "energy_above_hull_meV_per_atom": 72, "cohesive_energy_eV_per_atom": 3.59, "band_gap_eV": 0.0, "states_at_fermi_level_per_eV_per_atom": 0.56, "unenhanced_sommerfeld_coefficient_mJ_per_K2_per_mol_of_atoms": 1.32, "density_g_per_cm3": 3.74, "volume_Å3_per_atom": 18.56, "magnetic_order": "ferromagnetic", "kind_of_order_is_decided_in_this_method": false, "net_moment_μB_per_formula_unit": 1.0, "dimensions_of_bonding": 3, "is_polar": false, "nearest_neighbours_Å": {"Pd–F": 1.96, "K–F": 2.58, "Cs–F": 3.37}, "neighbours": {"Cs": "12 F at 3.37 Å [distorted CsF₁₂ icosahedron]", "K": "6 F at 2.58 Å [KF₆ octahedron, angles 85 to 95°]", "Pd": "4 F at 1.96 Å [PdF₄ square, angles 86 to 94°]", "F": "1 Pd at 1.96 Å, 2 K at 2.58 Å and 1 Cs at 3.37 Å"}, "shortest_distances_of_other_pairs_Å": {"Cs–K": 3.92, "K–Pd": 3.92}, "lowest_mixture_of_other_formulas": [{"formula": "K2PdF4", "space_group": "C2/m", "share_of_atoms": 0.525, "formation_energy_eV_per_atom": -2.387, "structure_is_from": "the Materials Project"}, {"formula": "KPdF3", "space_group": "Pm-3m", "share_of_atoms": 0.25, "formation_energy_eV_per_atom": -2.121, "structure_is_from": "the Materials Project"}, {"formula": "Cs2PdF6", "space_group": "Fm-3m", "share_of_atoms": 0.225, "formation_energy_eV_per_atom": -2.358, "structure_is_from": "the Materials Project"}], "energy_above_that_mixture_meV_per_atom": 72}, "structure": {"cell": {"a": 9.054}, "sites": [["Cs", "2a", 0, 0, 0], ["K", "8c", 0.25, 0.25, 0.25], ["Pd", "6b", 0, 0.5, 0.5], ["F", "24g", 0, 0.147, 0.3416]], "relaxed_in": "r²SCAN", "before_relaxation": {"source": "a calculated one from the Alexandria database", "space_group": "Im-3", "cell": {"a": 9.228}, "sites": [["Cs", "2a", 0, 0, 0], ["K", "8c", 0.25, 0.25, 0.25], ["Pd", "6b", 0, 0.5, 0.5], ["F", "24g", 0, 0.1465, 0.3419]]}}, "notes_on_the_results": {"notes": ["The magnetic order is undecided, since the lowest states are too close to rank with confidence.", "Its Fermi level lies less than 0.1 eV below a gap of about 2.3 eV, with 1 hole between them for every 20 atoms. A functional without exact exchange, or a high symmetry, can spread out a carrier that the real crystal traps."]}, "run_times": {"relaxation_and_ground_state": ["The learned potential PET-MAD, first guess at the structure, which DFT may not use (20 atoms): 12 s on 4 vCPUs (AMD EPYC).", "r²SCAN single point, 3 runs (20 atoms): from 10 s (4×4×4 k-mesh, light settings) to 17 s (4×4×4 k-mesh, spin-polarised, light settings) on 4 vCPUs (Intel Xeon), summing to 44 s.", "r²SCAN single point, 6 runs (spin-polarised): from 10 s (20 atoms, 4×4×4 k-mesh, light settings) to 2.4 min (40 atoms, 128 k-points) on 16 vCPUs (Intel Xeon), summing to 4.2 min.", "r²SCAN relaxation (20 atoms, 5×5×5 k-mesh, spin-polarised, 5 steps): 14 s on 16 vCPUs (Intel Xeon).", "r²SCAN single point with band energies, 2 runs (20 atoms, 256 k-points, spin-polarised): 18 s (bands at 15 k-points) and 32 s (bands at 43 k-points) on 16 vCPUs (Intel Xeon).", "Together these used 88 vCPU-minutes."]}}